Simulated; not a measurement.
{"formula": "Ti2CrCo", "space_group": "P4/mmm", "property": "orbital make-up of the electronic states", "method": {"name": "r²SCAN, with Löwdin's projections of the states", "program": "our DFT code", "known_error": "In our tests on 61 crystals, our DFT code and VASP agreed within 0.05 eV on a centre and 1 point on a share nine times in ten, but another choice of orbitals often changes a share by 10 to 60% of itself, and typically moves a centre by 0.1 eV, or by 0.3 for an early metal's d and 0.7 for a metal's p."}, "notes": ["Our DFT code projects the states on free atoms' orbitals, made orthogonal by Löwdin's method, and our own script averages over energy, so counts and shares are approximate.", "A shell's centre is the mean energy of the middle 80% of its filled states, over all its element's atoms, and its marks are the means around their 10% and 90% points. Its count includes its share of the bonds, so a formally empty shell has one too.", "Energies are from the Fermi level, and states are counted down to −12 eV, or −17 for Ti 3d and Cr 3d. A shell may have gaps between its marks, so its centre is a mean and needn't be a level. Weight in a distant band can pull a mark far out, and the centre too.", "Densities of states are of both spins, and are converged to about 5%, except beside narrow peaks and in dips. Those at the Fermi level are averaged over about 0.1 eV, so beside a steep edge they take in its tail.", "The rest of the states lies in shells that aren't named, such as most elements' outer s, or in no orbital, as between the atoms. Most metals' empty p shells aren't projected on, so their neighbours' counts and shares take in part of that weight.", "The remaining notes are on the crystal's structure and ground state.", "r²SCAN puts the magnetic metals Cr, Fe and Co too low in energy beside many of their compounds, so one that has been made can seem unstable, most of all where that element is among its competing phases.", "r²SCAN can give a metal moments that are too large, or that the real one lacks, and can choose the wrong order."], "structure": {"cell": {"a": 4.27, "c": 2.995}, "sites": [["Ti", "2e", 0, 0.5, 0.5], ["Cr", "1a", 0, 0, 0], ["Co", "1c", 0.5, 0.5, 0]], "relaxed_in": "r²SCAN", "starting_structure": "a calculated one from the Alexandria database"}, "values": {"filled_shells": {"Ti 3d": {"electrons_per_atom": 2.9, "centre_eV": -1.89, "lower_mark_eV": -3.5, "upper_mark_eV": -0.4}, "Cr 3d": {"electrons_per_atom": 5.3, "centre_eV": -1.63, "lower_mark_eV": -3.2, "upper_mark_eV": -0.4}, "Co 3d": {"electrons_per_atom": 7.8, "centre_eV": -2.34, "lower_mark_eV": -3.5, "upper_mark_eV": -1.2}}, "states_at_the_fermi_level_per_eV_per_atom": 0.86, "mean_states_per_eV_per_atom_in_ranges_from_the_fermi_level": {"−1.5 to 0 eV": 1.19, "−0.3 to 0 eV": 0.98, "0 to 0.3 eV": 0.82, "0 to 1.5 eV": 0.93}, "shares_at_the_fermi_level_percent": {"Ti 3d": 40, "Cr 3d": 32, "Co 3d": 11, "the rest": 16}, "states_at_the_fermi_level_per_eV_per_atom_of_its_element": {"Ti 3d": 0.69, "Cr 3d": 1.11, "Co 3d": 0.38}}, "ground_state": {"method": "r²SCAN", "program": "our DFT code", "energy_above_hull_meV_per_atom": 73, "magnetic_order": "ferromagnetic"}, "notes_on_the_results": {"notes": ["Within 1.5 eV of the Fermi level the density of states, per eV and atom and averaged over about 0.1 eV, is highest (2.09) at −1.45 eV. Within 1.5 eV of the Fermi level it is lowest (0.67) at −0.55 eV."]}, "run_times": {"this_property": ["Our DFT code, r²SCAN single point with density of states (4 atoms, 768 k-points, 4,950-point k-mesh for the density of states, spin-polarised): 86 s on 4 vCPUs (Intel Xeon)."]}}